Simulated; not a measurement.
{"material": "amorphous SiO₂/largely crystalline HfO₂ with an oxide layer of Y, at 3.6×10¹⁴ cations/cm²", "family": "thinner and thicker dipole layers between amorphous silica and largely crystalline hafnia", "design": {"dopant": "Y", "codopant": null, "share": 50, "cations": 4}, "added_cations_1e14_per_cm2": {"Y": 3.63}, "method": "Learned potentials made this structure. NEP89 quenched the two films, and PET-MAD relaxed them, and then, with every mass set to 25 u, melted the middle of the stack at 5000 K, held it at 3200 K for 4.5 ps, cooled it to 1400 K in 9 ps and then to 100 K, and relaxed it. r²SCAN at 500 eV (PAW, Γ point, dipole correction) then relaxed it for up to 12 steps, towards 0.12 eV/Å. Atoms tagged 0 stayed where the potentials put them, and those tagged 2 moved as one body. The undoped stacks' and crystalline oxides' values were calculated beforehand in the DFT code, with the same PAW files. A threshold shift is the vacuum step of a blank, which is the same stack with a layer of HfO₂, less this stack's. The blank's layer has as many cations as this one. What HSE06 adds to the blank is taken from a blank with eight. No cell was tested for whether bonds still join the silica to the hafnia.", "check_against_measurements": "At this dose the method failed its check. With La, Al and Y, mean shifts from the blank were 0.165 V off, where predicting no shift gives 0.166, though the three came out in the measured order. From the stack with no layer, which wasn't the check's zero, they were 0.05 V off. The measured values were interpolated or scaled from other doses, and the other elements and quantities are unchecked at this one. Measured with Y alone, in other stacks: −0.14 V for 0.1 nm of its oxide, and −0.22 V for 0.7 nm (Zheng et al., IEEE Transactions on Electron Devices, 2022).", "limits": "There is no silicon channel, gate metal or fixed charge, and the layer was put at the interface by hand. The potentials have no explicit long-range electrostatics. PET-MAD's energies favour large dipoles more than r²SCAN's do, so it probably exaggerates differences between layers. The slab's free faces can set its gap. The melt's height is fixed by an assumed volume for each oxide, which the added thickness mostly repeats.", "note": "This is one small glass. Its step scatters from glass to glass by 0.6 to 1.2 V, depending on the layer, so only the mean of many is a prediction. A state's shares are as the DFT code divides it among the atoms, and another division would give other shares.", "zero_of_the_shifts": "The blank only adds HfO₂ to HfO₂, which should shift nothing, yet its vacuum step lies 0.21 ± 0.05 V from that of the stack with no layer, for an unknown cause. So the zero of these shifts is unsure by about that much, and those from the blank were mostly more negative than the measured ones. This layer's mean shift is negative from the blank and positive from the stack with no layer, so the calculation doesn't show which way it moves a threshold.", "threshold_shift_of_all_cells_V": {"mean": -0.165, "standard_error": 0.071, "cells": 128, "mean_from_the_stack_with_no_layer": 0.048}, "r2SCAN": {"vacuum_step_hafnia_less_silica_eV": -2.943, "slab_gap_eV": 3.106, "highest_filled_state_shares": {"O": 0.95, "Si": 0.04, "Hf": 0.0, "Y": 0.01}, "lowest_empty_state_shares": {"O": 0.39, "Si": 0.0, "Hf": 0.61, "Y": 0.0}, "threshold_shift_V": 1.241, "largest_force_left_eV_per_angstrom": 0.118, "dopants": {"Y": {"effective_coordination_number": 4.62, "oxygen_bond_angstrom": 2.24, "share_of_its_oxygens_on_Si": 0.44, "share_of_its_oxygens_on_Hf": 0.67}}, "Si_O_Si_bridges": 40, "oxygens_on_one_Si": 16, "O_O_bonds": 0}, "structure_from_the_learned_potentials": {"cell_angstrom": [10.5, 10.5, 28.0], "elements": "O Si Si O O Si Si O O Si O O Si O O O O O Si O O O O O O O O O Si O O Si O O O Si Si O O O Si O O O Si O O Si O O Si Si Si O Si O O O O Si O O Si Si Si O Si Si O O O O O O Hf O Hf Hf O O O O Hf Hf O Hf O O O O O O Hf Hf O O Hf Hf O O Hf O O Hf Hf O O O O Hf Hf O O Hf O O Hf O O O O O Hf O O Hf O Hf O Hf O O O O Hf O O O Hf O O O O Hf O Y O Y O Y O O O Y", "tags": "0111010000010110100011110101010100000000111101111010001110010101110110011122112221212211122212112211221222211112112111221212121112222212112211211111111111", "positions_angstrom": [[0.079, 10.281, 7.801], [5.467, 10.442, 15.62], [7.102, 5.68, 11.115], [1.168, 3.683, 9.991], [1.404, 2.57, 7.597], [7.081, 3.208, 9.261], [5.028, 10.358, 7.165], [2.867, 2.865, 5.487], [10.083, 4.404, 7.82], [9.795, 4.608, 6.209], [2.537, 8.238, 8.569], [6.329, 1.874, 9.879], [1.362, 2.436, 5.975], [8.902, 8.578, 11.783], [4.564, 0.486, 11.125], [9.0, 10.304, 5.641], [7.228, 7.141, 10.371], [5.268, 10.115, 8.744], [1.043, 3.939, 8.397], [8.203, 4.44, 5.858], [8.638, 9.091, 9.17], [8.544, 5.219, 11.828], [3.24, 2.728, 11.194], [0.595, 8.85, 10.347], [4.459, 1.349, 6.861], [0.441, 9.883, 12.842], [0.972, 0.906, 5.585], [2.324, 6.075, 17.727], [0.024, 10.211, 6.163], [1.993, 4.852, 12.095], [4.045, 9.175, 6.632], [3.891, 1.559, 12.096], [6.815, 3.069, 7.641], [0.403, 8.743, 5.642], [2.076, 5.134, 8.002], [9.358, 0.05, 8.853], [3.682, 5.298, 8.224], [0.218, 3.483, 5.448], [10.279, 6.094, 5.759], [7.656, 1.917, 5.522], [3.247, 7.386, 17.256], [0.613, 7.303, 12.537], [4.495, 0.172, 18.864], [3.67, 4.976, 9.865], [0.621, 7.326, 6.382], [6.528, 4.598, 10.006], [4.857, 2.265, 13.17], [5.793, 0.358, 10.101], [6.798, 9.813, 10.823], [2.228, 7.192, 6.171], [0.004, 8.667, 11.871], [4.264, 2.882, 6.333], [7.805, 0.562, 6.387], [8.265, 0.832, 7.932], [1.277, 0.606, 13.437], [4.825, 1.254, 16.547], [8.612, 3.217, 9.62], [6.435, 10.212, 6.382], [4.238, 3.925, 7.59], [1.93, 6.517, 11.966], [4.31, 6.599, 7.47], [1.634, 6.602, 10.325], [3.308, 7.849, 7.18], [2.594, 4.113, 10.763], [1.168, 7.768, 9.273], [9.73, 0.81, 10.206], [7.058, 3.302, 6.07], [7.868, 8.631, 10.517], [3.252, 6.914, 12.751], [5.545, 3.432, 5.453], [0.199, 7.421, 7.966], [0.504, 2.027, 13.171], [2.201, 8.671, 17.311], [7.004, 3.63, 18.613], [4.204, 3.758, 21.026], [0.322, 3.761, 22.5], [5.905, 9.102, 18.506], [2.808, 0.302, 16.566], [5.62, 5.513, 20.543], [3.09, 5.508, 20.738], [2.764, 0.257, 22.549], [4.854, 5.072, 16.863], [6.868, 2.007, 22.126], [0.509, 5.465, 18.517], [8.341, 5.508, 20.738], [6.869, 9.006, 22.126], [6.552, 0.43, 14.565], [1.688, 0.3, 18.334], [4.034, 9.817, 15.307], [8.013, 7.256, 22.55], [5.573, 3.761, 22.498], [5.617, 2.011, 20.541], [3.149, 4.138, 17.212], [1.619, 9.005, 22.128], [2.241, 2.272, 16.872], [1.709, 3.833, 18.695], [1.619, 5.507, 22.129], [4.205, 7.258, 21.027], [6.254, 4.363, 14.615], [7.075, 7.407, 18.305], [1.618, 2.007, 22.126], [0.323, 0.261, 22.5], [6.246, 5.812, 12.521], [9.456, 3.758, 21.026], [9.455, 7.259, 21.026], [0.322, 7.262, 22.502], [0.368, 2.012, 20.543], [10.005, 2.128, 16.817], [9.748, 0.298, 18.853], [8.599, 7.08, 16.744], [6.05, 5.406, 18.346], [3.091, 9.007, 20.738], [10.057, 7.288, 18.891], [6.544, 2.426, 14.148], [8.014, 0.256, 22.549], [2.575, 4.381, 15.284], [8.522, 3.72, 17.031], [4.43, 3.548, 18.845], [2.763, 7.255, 22.551], [3.09, 2.01, 20.737], [7.456, 5.403, 16.922], [8.34, 9.008, 20.738], [7.908, 5.211, 13.777], [2.765, 3.757, 22.552], [2.755, 0.702, 12.851], [9.454, 0.259, 21.025], [7.258, 2.2, 16.522], [5.801, 1.939, 18.354], [8.244, 6.882, 14.852], [4.204, 0.258, 21.025], [5.572, 0.262, 22.499], [0.37, 5.512, 20.544], [8.341, 2.009, 20.736], [5.572, 7.261, 22.502], [0.418, 9.152, 18.41], [0.369, 9.011, 20.542], [1.423, 0.572, 15.09], [7.061, 0.328, 18.625], [6.869, 5.507, 22.128], [5.619, 9.011, 20.543], [3.874, 7.193, 15.827], [9.691, 3.796, 18.84], [8.015, 3.757, 22.551], [0.713, 2.059, 18.447], [9.99, 5.582, 16.851], [8.429, 0.341, 16.929], [9.138, 3.965, 15.009], [0.741, 3.066, 15.059], [6.372, 9.443, 16.558], [4.298, 5.756, 14.271], [7.894, 2.751, 12.864], [9.594, 8.943, 16.875], [4.357, 7.515, 18.545], [9.539, 2.626, 11.34]]}, "structure_after_r2SCAN": {"cell_angstrom": [10.5, 10.5, 28.0], "elements": "O Si Si O O Si Si O O Si O O Si O O O O O Si O O O O O O O O O Si O O Si O O O Si Si O O O Si O O O Si O O Si O O Si Si Si O Si O O O O Si O O Si Si Si O Si Si O O O O O O Hf O Hf Hf O O O O Hf Hf O Hf O O O O O O Hf Hf O O Hf Hf O O Hf O O Hf Hf O O O O Hf Hf O O Hf O O Hf O O O O O Hf O O Hf O Hf O Hf O O O O Hf O O O Hf O O O O Hf O Y O Y O Y O O O Y", "tags": "0111010000010110100011110101010100000000111101111010001110010101110110011122112221212211122212112211221222211112112111221212121112222212112211211111111111", "positions_angstrom": [[0.079, 10.281, 7.801], [5.9, 10.516, 15.026], [7.084, 5.824, 10.81], [1.169, 3.631, 9.986], [1.404, 2.57, 7.597], [7.064, 3.222, 9.233], [5.028, 10.358, 7.165], [2.867, 2.865, 5.487], [10.083, 4.404, 7.82], [9.795, 4.608, 6.209], [2.537, 8.238, 8.569], [6.255, 1.938, 9.871], [1.362, 2.436, 5.975], [8.85, 8.54, 11.689], [4.503, 0.484, 11.035], [9.0, 10.304, 5.641], [7.091, 7.29, 10.104], [5.268, 10.115, 8.744], [1.043, 3.939, 8.397], [8.203, 4.44, 5.858], [8.653, 9.099, 9.109], [8.574, 5.464, 11.432], [3.225, 2.798, 11.346], [0.618, 8.848, 10.36], [4.459, 1.349, 6.861], [0.318, 9.886, 12.848], [0.972, 0.906, 5.585], [2.799, 6.252, 17.209], [0.024, 10.211, 6.163], [1.796, 4.84, 12.102], [4.045, 9.175, 6.632], [3.88, 1.508, 12.076], [6.815, 3.069, 7.641], [0.403, 8.743, 5.642], [2.076, 5.134, 8.002], [9.358, 0.05, 8.853], [3.682, 5.298, 8.224], [0.218, 3.483, 5.448], [10.279, 6.094, 5.759], [7.656, 1.917, 5.522], [3.728, 7.566, 16.812], [0.575, 7.312, 12.534], [4.97, 0.343, 18.205], [3.627, 4.973, 9.892], [0.621, 7.326, 6.382], [6.495, 4.672, 9.81], [4.93, 2.105, 13.136], [5.774, 0.404, 10.063], [6.84, 9.927, 10.794], [2.228, 7.192, 6.171], [-0.056, 8.669, 11.845], [4.264, 2.882, 6.333], [7.805, 0.562, 6.387], [8.265, 0.832, 7.932], [1.286, 0.528, 13.454], [5.384, 1.415, 15.938], [8.587, 3.186, 9.622], [6.435, 10.212, 6.382], [4.238, 3.925, 7.59], [1.838, 6.529, 11.867], [4.31, 6.599, 7.47], [1.495, 6.533, 10.259], [3.308, 7.849, 7.18], [2.554, 4.116, 10.785], [1.15, 7.778, 9.251], [9.76, 0.759, 10.217], [7.058, 3.302, 6.07], [7.828, 8.694, 10.423], [3.251, 6.922, 12.432], [5.545, 3.432, 5.453], [0.199, 7.421, 7.966], [0.544, 1.97, 13.209], [2.693, 8.841, 16.951], [7.456, 3.865, 18.034], [4.664, 3.948, 20.391], [0.782, 3.951, 21.865], [6.462, 9.306, 17.893], [3.307, 0.445, 16.139], [6.079, 5.703, 19.908], [3.55, 5.698, 20.103], [3.224, 0.447, 21.914], [5.235, 5.374, 16.392], [7.327, 2.197, 21.491], [0.965, 5.68, 17.889], [8.801, 5.698, 20.103], [7.328, 9.197, 21.491], [7.186, 0.562, 14.206], [2.154, 0.516, 17.878], [4.416, 10.083, 14.658], [8.473, 7.446, 21.915], [6.033, 3.951, 21.863], [6.077, 2.201, 19.906], [3.6, 4.278, 16.675], [2.079, 9.196, 21.493], [2.722, 2.405, 16.224], [2.124, 4.003, 18.061], [2.078, 5.697, 21.494], [4.665, 7.448, 20.392], [6.441, 4.522, 14.277], [7.59, 7.596, 17.767], [2.078, 2.197, 21.491], [0.782, 0.451, 21.864], [6.277, 5.981, 12.229], [9.916, 3.948, 20.391], [9.914, 7.45, 20.391], [0.782, 7.452, 21.867], [0.828, 2.202, 19.908], [10.435, 2.434, 16.146], [10.197, 0.547, 18.184], [9.046, 7.288, 16.123], [6.526, 5.692, 17.769], [3.551, 9.197, 20.103], [10.508, 7.488, 18.257], [6.669, 2.593, 13.924], [8.474, 0.447, 21.914], [3.024, 4.684, 14.792], [8.966, 3.957, 16.483], [4.862, 3.624, 18.222], [3.223, 7.445, 21.916], [3.55, 2.2, 20.102], [7.899, 5.624, 16.331], [8.8, 9.199, 20.103], [8.069, 5.366, 13.365], [3.224, 3.947, 21.917], [2.696, 0.642, 12.722], [9.914, 0.449, 20.39], [7.684, 2.483, 15.935], [6.313, 2.14, 17.727], [8.528, 7.104, 14.294], [4.663, 0.449, 20.39], [6.032, 0.452, 21.864], [0.829, 5.702, 19.909], [8.8, 2.199, 20.101], [6.032, 7.451, 21.867], [0.833, 9.385, 17.766], [0.829, 9.201, 19.907], [1.598, 0.256, 15.035], [7.576, 0.504, 17.83], [7.329, 5.697, 21.493], [6.079, 9.201, 19.908], [4.332, 7.534, 15.37], [10.133, 4.025, 18.239], [8.474, 3.947, 21.916], [1.135, 2.228, 17.778], [10.477, 5.774, 16.195], [8.921, 0.593, 16.03], [9.485, 4.298, 14.413], [1.084, 3.716, 14.351], [6.635, 9.377, 15.925], [4.638, 6.06, 13.859], [7.973, 3.003, 12.61], [9.942, 9.147, 16.274], [4.867, 7.639, 18.067], [9.656, 2.587, 11.237]]}, "run_times": ["melt and quench of 2 cells with the learned potential PET-MAD, 64 runs (154 atoms): 2,004 to 4,438 s each on 4 vCPUs (AMD EPYC, Intel Xeon).", "r²SCAN relaxation, 128 runs (154 atoms): 98 to 738 s each on 16 vCPUs (AMD EPYC, Intel Xeon).", "HSE06 single point, 4 runs (154 atoms): 364 to 607 s each on 16 vCPUs (AMD EPYC)."]}